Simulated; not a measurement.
{"formula": "HfNb2Mn", "space_group": "Immm", "property": "plasma frequency and Fermi velocity", "method": {"name": "r²SCAN", "program": "The DFT code and BoltzTraP2 26.3.1", "known_error": "In our tests on 28 metals, its plasma frequencies missed the measured ones by 13% in the median and were mostly too high, most of all in the magnets Fe and FeSn, at 1.7 and 2.6 times the measured."}, "notes": ["BoltzTraP2 interpolated the bands from 1178 irreducible k-points. The sums over the Fermi surface are at 300 K, without spin–orbit coupling. The plasma frequency is Drude's, unscreened. All electrons are taken to have one mean free path λ, which isn't calculated. Correlations that make electrons heavier are left out."], "values": {"plasma_frequency_eV": 5.0, "rms_fermi_velocity_1e5_m_per_s": 4.78, "resistivity_times_mean_free_path_1e-16_ohm_m2": 10.0, "lowest_plasma_frequency_eV": 4.24, "highest_plasma_frequency_eV": 5.75, "resistivity_times_mean_free_path_along_best_axis_1e-16_ohm_m2": 7.5, "resistivity_times_mean_free_path_along_worst_axis_1e-16_ohm_m2": 14.0}, "structure": {"cell": {"a": 3.204, "b": 4.488, "c": 9.398}, "sites": [["Hf", "2a", 0, 0, 0], ["Nb", "4j", 0.5, 0, 0.2696], ["Mn", "2c", 0.5, 0.5, 0]], "relaxed_in": "r²SCAN", "starting_structure": "a calculated one from the Alexandria database"}, "ground_state": {"method": "r²SCAN", "program": "dft", "energy_above_hull_meV_per_atom": 115, "magnetic_order": "none"}, "notes_on_the_results": {"notes": ["The plasma frequency is 5.75 eV along a, 4.88 along b and 4.24 along c, with a root mean square of 5.00. On their own k-mesh, these sums have 0.71 states per eV and atom at the Fermi level.", "The resistivity times λ is 7.50 × 10⁻¹⁶ Ω m² along a, 10.6 along b and 14.0 along c, with a harmonic mean of 10.0."]}, "run_times": {"this_property": ["r²SCAN single point with band energies, 4 runs (4 atoms, 648 k-points): from 11 s (bands at 192 k-points) to 19 s (bands at 320 k-points) on 4 vCPUs (AMD EPYC), summing to 60 s.", "r²SCAN single point with band energies (4 atoms, 648 k-points, bands at 1,178 k-points): 8 s on 16 vCPUs (AMD EPYC).", "BoltzTraP2, band interpolation and Boltzmann transport, 3 runs (4 atoms, 5 bands): from 6 s (192 irreducible k-points) to 13 s (1,178 irreducible k-points) on 4 vCPUs (AMD EPYC), summing to 26 s.", "Together these used 7.9 vCPU-minutes."]}}